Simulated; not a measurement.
{"material": "amorphous SiO₂/largely crystalline HfO₂ with an oxide layer of 75% Gd and 25% B", "family": "dipole layers between amorphous silica and largely crystalline hafnia", "design": {"dopant": "B", "codopant": "Gd", "share": 75}, "added_cations_1e14_per_cm2": {"B": 1.81, "Gd": 5.44}, "method": "Learned potentials made this structure. NEP89 quenched the two films, and PET-MAD relaxed them, and then, with every mass set to 25 u, melted the middle of the stack at 5000 K, held it at 3200 K for 4.5 ps, cooled it to 1400 K in 9 ps and then to 100 K, and relaxed it. r²SCAN in VASP at 420 eV (PAW, Γ point, dipole correction) then relaxed it for up to 12 steps, towards 0.12 eV/Å. Atoms tagged 0 stayed where the potentials put them, and those tagged 2 moved as one body. A threshold shift is the vacuum step of a blank, which is the same stack with a layer of HfO₂, less this stack's. The learned potential is poor for open 4f shells, so it melted Y in place of Gd, and only the DFT relaxation tells the two apart. There Gd is trivalent, with its 4f electrons held in the core, so their levels are left out of the gap. Our DFT code has no PAW file of Eu, Gd or Yb with 4f in the core, so VASP calculated these cells. The undoped ones are our DFT code's.", "check_against_measurements": "This method missed its check: for six elements, differences between mean shifts were 0.32 V off, where 0.25 was allowed and predicting no change gives 0.44. That supports a large change's direction, and not its size. The other quantities are unchecked. No measured shift was compared for B. Measured with Gd alone, in other stacks: about −0.35 V from a cap of unknown dose, though +0.11 V without the gate's silicon overlayer (Caraveo-Frescas et al., Applied Physics Letters, 2012).", "limits": "There is no silicon channel, gate metal or fixed charge, and the layer was put at the interface by hand. The potentials have no explicit long-range electrostatics. PET-MAD's energies favour large dipoles more than r²SCAN's do, so it probably exaggerates differences between layers. The slab's free faces can set its gap. The melt's height is fixed by an assumed volume for each oxide, which the added thickness mostly repeats.", "note": "This is one small glass. Its step scatters from glass to glass by 0.6 to 1.2 V, depending on the layer, so only the mean of many is a prediction. A state's shares are of its weight inside VASP's PAW spheres, and another division would give other shares.", "zero_of_the_shifts": "The blank only adds HfO₂ to HfO₂, which should shift nothing, yet its vacuum step lies 0.26 ± 0.05 V from that of the stack with no layer, for an unknown cause. So the zero of these shifts is unsure by about that much, and those from the blank were mostly more negative than the measured ones.", "threshold_shift_of_all_cells_V": {"mean": -0.361, "standard_error": 0.087, "cells": 128, "mean_from_the_stack_with_no_layer": -0.096}, "r2SCAN": {"vacuum_step_hafnia_less_silica_eV": -1.231, "slab_gap_eV": 3.879, "highest_filled_state_shares": {"O": 0.93, "Si": 0.0, "Hf": 0.06, "Gd": 0.01, "B": 0.0}, "lowest_empty_state_shares": {"O": 0.23, "Si": 0.0, "Hf": 0.77, "Gd": 0.0, "B": 0.0}, "threshold_shift_V": -0.429, "largest_force_left_eV_per_angstrom": 0.351, "dopants": {"B": {"effective_coordination_number": 2.98, "oxygen_bond_angstrom": 1.373, "share_of_its_oxygens_on_Si": 0.0, "share_of_its_oxygens_on_Hf": 0.4}, "Gd": {"effective_coordination_number": 5.23, "oxygen_bond_angstrom": 2.282, "share_of_its_oxygens_on_Si": 0.42, "share_of_its_oxygens_on_Hf": 0.62}}, "Si_O_Si_bridges": 44, "oxygens_on_one_Si": 8, "O_O_bonds": 0}, "structure_from_the_learned_potentials": {"cell_angstrom": [10.5, 10.5, 29.0], "elements": "O O O O O O Si O O O O Si O Si O O O O O O Si Si O O O Si O O Si Si O O Si O O O Si Si O O O Si O Si O Si O O O O O Si Si Si O O Si Si O Si O Si O Si O O O Si O O O Si O Hf Hf O O Hf O Hf Hf O O Hf O O Hf O O O O O Hf Hf Hf O O O O O O Hf O Hf O O O Hf O Hf O Hf Hf Hf O O Hf O O O O O O Hf O O O O O O O O Hf O O O Hf Hf O O Hf Hf O O O Gd O O O Gd O B Gd B O O O O O O Gd O Gd Gd", "tags": "01110010100100101010101110010100001011001011010001100111001001001101110112221122112222222111111122212222122211122111112121111222112112212122211111111111111111111111", "positions_angstrom": [[5.513, 0.102, 5.628], [9.613, 0.575, 9.856], [10.419, 6.447, 12.361], [6.225, 6.903, 10.35], [1.048, 9.253, 6.392], [4.401, 6.578, 8.517], [4.283, 3.86, 9.713], [0.268, 1.223, 5.587], [6.87, 2.019, 12.12], [9.171, 1.807, 7.573], [7.974, 6.078, 5.459], [5.851, 3.281, 12.095], [6.774, 4.021, 6.438], [9.333, 6.546, 8.201], [8.184, 10.301, 12.04], [2.059, 8.61, 8.706], [9.921, 8.726, 11.068], [5.366, 3.629, 8.519], [9.345, 6.535, 9.82], [2.837, 3.448, 9.079], [5.14, 7.662, 9.444], [8.251, 4.642, 6.238], [3.955, 5.225, 10.572], [6.614, 4.707, 11.845], [5.02, 3.337, 13.479], [6.03, 10.327, 8.643], [4.247, 4.987, 6.475], [6.337, 0.196, 10.192], [10.263, 1.562, 8.726], [2.488, 8.484, 10.265], [8.074, 7.434, 7.646], [4.642, 2.486, 6.22], [9.298, 1.867, 5.953], [9.106, 3.44, 5.516], [0.104, 0.574, 12.303], [2.879, 0.58, 6.127], [6.679, 0.43, 11.777], [2.571, 5.692, 11.365], [4.71, 0.629, 8.102], [7.489, 8.835, 5.532], [2.316, 0.956, 13.507], [4.408, 0.924, 6.512], [1.944, 7.013, 10.643], [1.768, 0.608, 12.052], [7.22, 0.104, 7.589], [4.766, 3.556, 15.047], [5.75, 8.758, 8.405], [9.016, 5.047, 7.627], [2.831, 7.26, 6.571], [2.021, 1.813, 11.001], [2.07, 9.708, 11.26], [1.318, 0.357, 6.508], [1.547, 7.996, 7.298], [1.651, 3.154, 10.174], [2.9, 6.027, 12.865], [1.546, 4.424, 11.166], [7.268, 7.373, 6.213], [4.265, 6.544, 6.895], [5.861, 10.11, 12.878], [5.257, 3.793, 6.906], [1.049, 0.831, 8.045], [6.561, 6.334, 11.824], [5.643, 7.14, 6.252], [7.098, 10.354, 5.977], [4.837, 2.9, 10.898], [4.107, 8.45, 10.399], [0.276, 7.023, 7.581], [9.602, 10.288, 11.259], [5.731, 6.925, 13.077], [0.238, 2.933, 9.427], [8.124, 0.929, 5.315], [9.499, 7.164, 11.311], [3.799, 4.823, 15.35], [0.461, 1.684, 23.254], [0.461, 6.939, 23.252], [5.714, 2.837, 23.676], [8.989, 4.085, 14.149], [10.039, 1.408, 17.472], [9.215, 8.088, 23.677], [9.212, 9.524, 22.148], [0.541, 8.732, 19.38], [9.194, 9.452, 20.062], [2.206, 8.086, 23.678], [7.461, 6.94, 23.257], [7.46, 0.434, 21.668], [3.96, 0.434, 21.666], [2.211, 4.273, 22.156], [5.712, 8.088, 23.685], [9.212, 5.646, 23.626], [8.442, 1.448, 18.572], [6.995, 7.009, 18.202], [4.279, 7.198, 18.386], [8.103, 4.309, 15.966], [5.556, 8.432, 17.575], [7.446, 0.058, 19.445], [0.916, 5.103, 17.275], [7.464, 3.161, 21.861], [3.961, 5.686, 21.67], [0.464, 5.677, 21.673], [1.563, 7.141, 15.147], [0.463, 3.151, 21.863], [3.96, 6.937, 23.257], [5.708, 0.396, 23.622], [2.21, 9.522, 22.147], [10.418, 8.764, 17.531], [0.461, 8.401, 21.854], [2.214, 5.644, 23.627], [5.713, 4.277, 22.151], [3.065, 1.832, 19.248], [4.063, 0.127, 19.419], [9.45, 6.753, 18.931], [5.711, 9.525, 22.153], [9.215, 4.275, 22.154], [7.563, 5.555, 19.478], [7.46, 4.271, 17.979], [0.644, 0.397, 18.853], [2.18, 3.844, 16.476], [5.689, 9.41, 19.938], [2.209, 2.833, 23.684], [3.625, 4.408, 17.985], [3.962, 3.16, 21.866], [9.183, 4.475, 20.101], [2.066, 4.28, 20.115], [3.558, 5.766, 19.466], [5.632, 4.739, 19.916], [9.21, 0.394, 23.621], [3.962, 8.408, 21.868], [0.46, 0.427, 21.669], [0.353, 2.969, 18.66], [0.851, 9.494, 15.096], [7.46, 5.687, 21.673], [5.774, 1.343, 19.178], [8.713, 7.781, 17.259], [9.212, 2.836, 23.681], [5.709, 5.646, 23.625], [8.806, 6.181, 15.988], [7.462, 1.69, 23.25], [0.399, 5.209, 19.199], [7.46, 8.408, 21.866], [2.21, 0.392, 23.619], [3.96, 1.686, 23.252], [1.274, 1.921, 19.971], [2.338, 9.542, 20.057], [9.014, 8.693, 15.147], [4.024, 2.383, 15.896], [2.933, 0.477, 15.576], [1.39, 1.898, 16.301], [3.076, 8.879, 14.892], [9.624, 0.459, 15.609], [3.929, 6.851, 14.483], [9.401, 2.928, 16.334], [9.976, 9.666, 15.323], [7.025, 8.596, 13.897], [1.778, 8.449, 15.044], [8.0, 7.135, 12.103], [6.18, 3.712, 15.812], [7.431, 9.43, 17.706], [1.247, 4.022, 14.685], [4.178, 10.016, 17.495], [1.682, 6.851, 19.434], [10.411, 2.371, 14.402], [5.783, 8.032, 15.636], [0.028, 5.8, 14.355], [5.488, 3.233, 18.182]]}, "structure_after_r2SCAN": {"cell_angstrom": [10.5, 10.5, 29.0], "elements": "O O O O O O Si O O O O Si O Si O O O O O O Si Si O O O Si O O Si Si O O Si O O O Si Si O O O Si O Si O Si O O O O O Si Si Si O O Si Si O Si O Si O Si O O O Si O O O Si O Hf Hf O O Hf O Hf Hf O O Hf O O Hf O O O O O Hf Hf Hf O O O O O O Hf O Hf O O O Hf O Hf O Hf Hf Hf O O Hf O O O O O O Hf O O O O O O O O Hf O O O Hf Hf O O Hf Hf O O O Gd O O O Gd O B Gd B O O O O O O Gd O Gd Gd", "tags": "01110010100100101010101110010100001011001011010001100111001001001101110112221122112222222111111122212222122211122111112121111222112112212122211111111111111111111111", "positions_angstrom": [[5.513, 0.102, 5.628], [9.614, 0.559, 9.834], [10.546, 6.441, 12.295], [6.311, 6.846, 10.261], [1.048, 9.253, 6.392], [4.401, 6.578, 8.517], [4.298, 3.802, 9.717], [0.268, 1.223, 5.587], [7.006, 1.947, 12.019], [9.171, 1.807, 7.573], [7.974, 6.078, 5.459], [5.988, 3.198, 11.947], [6.774, 4.021, 6.438], [9.333, 6.546, 8.201], [8.241, 10.188, 11.995], [2.059, 8.61, 8.706], [9.985, 8.672, 10.961], [5.366, 3.629, 8.519], [9.383, 6.463, 9.8], [2.837, 3.448, 9.079], [5.194, 7.634, 9.429], [8.251, 4.642, 6.238], [4.016, 5.14, 10.632], [6.764, 4.607, 11.654], [5.148, 3.29, 13.309], [6.03, 10.327, 8.643], [4.247, 4.987, 6.475], [6.358, 0.138, 10.191], [10.263, 1.562, 8.726], [2.552, 8.4, 10.236], [8.074, 7.434, 7.646], [4.642, 2.486, 6.22], [9.298, 1.867, 5.953], [9.106, 3.44, 5.516], [0.184, 0.473, 12.234], [2.879, 0.58, 6.127], [6.749, 0.359, 11.763], [2.605, 5.607, 11.377], [4.71, 0.629, 8.102], [7.489, 8.835, 5.532], [2.406, 0.864, 13.413], [4.408, 0.924, 6.512], [2.042, 6.918, 10.596], [1.848, 0.51, 11.968], [7.22, 0.104, 7.589], [5.072, 3.34, 14.904], [5.75, 8.758, 8.405], [9.016, 5.047, 7.627], [2.831, 7.26, 6.571], [2.052, 1.725, 10.917], [2.129, 9.611, 11.22], [1.318, 0.357, 6.508], [1.547, 7.996, 7.298], [1.664, 3.101, 10.164], [2.805, 5.884, 12.921], [1.579, 4.338, 11.194], [7.268, 7.373, 6.213], [4.265, 6.544, 6.895], [5.936, 10.077, 12.895], [5.257, 3.793, 6.906], [1.049, 0.831, 8.045], [6.673, 6.23, 11.709], [5.643, 7.14, 6.252], [7.098, 10.354, 5.977], [4.912, 2.784, 10.814], [4.167, 8.386, 10.412], [0.276, 7.023, 7.581], [9.65, 10.22, 11.203], [5.832, 6.768, 12.97], [0.236, 2.924, 9.437], [8.124, 0.929, 5.315], [9.588, 7.116, 11.268], [4.108, 4.57, 15.324], [0.754, 1.249, 23.0], [0.754, 6.504, 22.998], [6.006, 2.402, 23.421], [9.387, 3.823, 13.937], [10.249, 1.164, 17.303], [9.508, 7.653, 23.423], [9.505, 9.088, 21.894], [0.825, 8.308, 19.137], [9.466, 9.044, 19.823], [2.499, 7.651, 23.424], [7.754, 6.505, 23.003], [7.753, -0.001, 21.413], [4.253, -0.001, 21.411], [2.504, 3.838, 21.901], [6.004, 7.653, 23.43], [9.504, 5.211, 23.371], [8.6, 1.133, 18.332], [7.3, 6.676, 18.023], [4.544, 6.743, 18.114], [8.469, 4.061, 15.709], [5.831, 8.057, 17.497], [7.732, -0.33, 19.221], [1.3, 4.716, 17.171], [7.757, 2.726, 21.606], [4.254, 5.25, 21.416], [0.757, 5.242, 21.418], [1.806, 6.94, 15.223], [0.756, 2.716, 21.609], [4.253, 6.501, 23.002], [6.001, -0.039, 23.368], [2.503, 9.086, 21.893], [10.733, 8.347, 17.298], [0.754, 7.966, 21.6], [2.507, 5.209, 23.372], [6.006, 3.842, 21.897], [3.283, 1.395, 18.965], [4.342, -0.234, 19.217], [9.751, 6.372, 18.725], [6.004, 9.09, 21.899], [9.508, 3.84, 21.9], [7.893, 5.2, 19.251], [7.804, 3.992, 17.713], [0.81, -0.001, 18.606], [2.528, 3.464, 16.372], [5.973, 8.969, 19.671], [2.502, 2.398, 23.429], [4.008, 3.938, 17.835], [4.254, 2.724, 21.612], [9.467, 4.084, 19.881], [2.391, 3.916, 19.886], [3.877, 5.319, 19.248], [5.972, 4.336, 19.691], [9.503, -0.041, 23.367], [4.255, 7.973, 21.614], [0.753, -0.008, 21.415], [0.593, 2.578, 18.564], [0.985, 9.224, 14.83], [7.753, 5.252, 21.419], [6.036, 0.933, 19.067], [9.0, 7.45, 17.054], [9.504, 2.401, 23.426], [6.002, 5.211, 23.371], [9.172, 5.902, 15.784], [7.754, 1.255, 22.996], [0.7, 4.845, 19.051], [7.753, 7.973, 21.612], [2.503, -0.044, 23.365], [4.253, 1.251, 22.997], [1.527, 1.411, 19.751], [2.595, 9.195, 19.818], [9.151, 8.46, 15.02], [4.407, 2.087, 15.708], [3.25, 0.199, 15.443], [1.688, 1.558, 16.21], [3.222, 8.668, 14.586], [9.825, 0.199, 15.483], [4.137, 6.63, 14.48], [9.746, 2.704, 16.172], [10.137, 9.408, 15.152], [7.169, 8.48, 13.822], [1.946, 8.22, 14.877], [8.091, 7.046, 12.026], [6.555, 3.442, 15.517], [7.704, 9.087, 17.499], [1.67, 3.679, 14.577], [4.461, 9.639, 17.316], [1.982, 6.482, 19.258], [10.771, 2.059, 14.24], [5.978, 7.761, 15.53], [0.506, 5.512, 14.158], [5.921, 2.807, 17.945]]}, "run_times": ["melt and quench of 2 cells with the learned potential PET-MAD, 64 runs (164 atoms): 2,567 to 9,556 s each on 4 vCPUs (AMD EPYC, Intel Xeon).", "r²SCAN relaxation in VASP, 128 runs (164 atoms): 756 to 5,720 s each on 16 vCPUs (AMD EPYC, Intel Xeon).", "HSE06 single point in VASP, 4 runs (164 atoms): 1,456 to 2,248 s each on 16 vCPUs (AMD EPYC, Intel Xeon)."]}